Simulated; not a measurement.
{"formula": "CaGa6", "space_group": "P4/mmm", "property": "optical response and colour of a metal", "method": {"name": "r²SCAN", "program": "dft", "known_error": "In our tests on 21 metals, its reflectance near 633 nm missed the measured one by 4 percentage points in the median, but by 19 to 28 in copper, TiN and AuAl₂, and in an earlier test by 38 in VN."}, "notes": ["The spectrum is that of independent particles, without local fields or spin–orbit coupling. The free electrons' damping isn't calculated, but taken as 0.1 eV. The transitions between bands are smeared by 0.1 eV, and their lifetimes, which would smooth peaks and dips, are left out.", "A reflectance is a flat surface's at normal incidence, and the colour is that of its mirror reflection in daylight. They and ε are means over polarisations. The film is free-standing and has that mean ε, and the sunlight is AM1.5G. The sphere is far smaller than the wavelength, and a value for a range is a mean over photon energy. The dip is the lowest clear local minimum from 390 to 750 nm, and its place is only rough.", "The lowest plasmon is taken as the first energy at which ε₁ rises through zero with an ε₂ under 2, or under 5 if that zero is sharp. The strongest peak of energy loss can lie far higher. Over 8 eV ε₁ often grazes zero, so the plasmon can be many eV wide, and another zero could have counted. Its energy hasn't been tested against measurement."], "structure": {"cell": {"a": 4.263, "c": 7.666}, "sites": [["Ca", "1a", 0, 0, 0], ["Ga", "2h", 0.5, 0.5, 0.1598], ["Ga", "4i", 0, 0.5, 0.3402]], "relaxed_in": "r²SCAN", "starting_structure": "a calculated one, made by putting other elements into a structure from the Materials Project or the Crystallography Open Database and relaxing it with the learned potential PET-OMat"}, "values": {"unscreened_plasma_energy_of_free_electrons_eV": 5.43, "least_unscreened_plasma_energy_over_polarisations_eV": 3.12, "polarisation_of_plasmon_and_onset": "across c", "lowest_plasmon_eV": 13.62, "interband_onset_eV": null, "reflectance_percent": {"450 nm": 64, "550 nm": 65, "633 nm": 65, "650 nm": 64}, "permittivity_at_633_nm": {"ε1": -1.1, "ε2": 35}, "dip_in_reflectance": {"wavelength_nm": 480, "reflectance_percent": 61}, "interband_ε2": {"0.5 eV": 21, "0.75 eV": 18, "1 eV": 17, "1.25 eV": 25, "1.5 eV": 41, "2 eV": 34, "3 eV": 23, "5 eV": 5.5}, "plasmonic_quality_−ε1/ε2_at_633_nm": 0.03, "colour_CIELAB": {"L*": 84, "a*": 1, "b*": 1, "C*": 1}, "sunlight_absorbed_by_an_opaque_piece_percent": 37, "daylight_through_a_10_nm_film_percent": 14, "width_of_hyperbolic_range_eV": 0.0, "absorption_of_a_small_sphere_in_water_um2_per_um3": {"400 to 700 nm": 9.5, "700 to 1350 nm": 3.5}, "mean_interband_ε2_from_800_to_2500_nm": 24}, "ground_state": {"method": "r²SCAN", "program": "dft", "energy_above_hull_meV_per_atom": 14, "magnetic_order": "none"}, "notes_on_the_results": {"notes": ["The free electrons' plasma energy is 5.43 eV (6.3 across c and 3.1 along c). The plasmon is given for light polarised across c, where the crystal conducts best. That polarisation's ε₁ first rises through zero at 1.08 eV, but with an ε₂ of 25 that is too damped to count as a plasmon. The lowest zero that is sharp, or has little loss, is the plasmon at 13.62 eV.", "Up to 8 eV, the mean ε₂ of the transitions between bands has a local peak of 42 at 1.5 eV. For light polarised across c, the ε₂ of the transitions between bands is already over 1 at 0.3 eV, the lowest energy that is looked at, so no onset is given. A clear window, in which it stays under 1 just above the plasmon, is looked for only where the plasmon lies under 5 eV.", "At 633 nm, by axis, ε is −10 + 35i across c and 17 + 36i along c. Depending on the polarisation, it reflects 68% across c and 59% along c, a contrast of 9 points.", "The absorption of a small sphere of it in water has no strong, clear peak between 0.5 and 5 eV, but rises to 73 μm² per μm³ by 5 eV. The sphere's plasmon needs ε₁ near −3.5 and a small ε₂.", "From 1.50 eV to 2.74 eV, ε₁ is negative for one polarisation and positive for another, and that is the widest of several such stretches. But to count as hyperbolic it has to be larger in size than ε₂ in both, and no such range is 0.05 eV wide. Within that stretch it comes nearest at 2.05 eV, where ε is −12 + 32i across c and 14 + 36i along c.", "The remaining notes are on the crystal's structure and ground state.", "The crystal's relaxation began in space group P4/nbm with 14 atoms in the primitive cell, and ended within 0.03 Å of the higher symmetry of space group P4/mmm."]}, "run_times": {"this_property": ["r²SCAN single point with independent-particle optics (7 atoms, 392 k-points, 196-point k-mesh for the optics, 91 bands, k·p interpolation between the k-points): 30 s on 4 vCPUs (AMD EPYC)."]}}